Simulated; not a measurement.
{"formula": "Sc3PtN", "space_group": "Pm-3m", "property": "plasma frequency and Fermi velocity", "method": {"name": "r²SCAN", "program": "The DFT code and BoltzTraP2 26.3.1", "known_error": "In our tests on 28 metals, its plasma frequencies missed the measured ones by 13% in the median and were mostly too high, most of all in the magnets Fe and FeSn, at 1.7 and 2.6 times the measured."}, "notes": ["BoltzTraP2 interpolated the bands from 110 irreducible k-points. The sums over the Fermi surface are at 300 K, without spin–orbit coupling. The plasma frequency is Drude's, unscreened. All electrons are taken to have one mean free path λ, which isn't calculated. Correlations that make electrons heavier are left out.", "These are the figures of the magnetic order that is given, and can change much with that order."], "caution": "The crystal's structure or ground state is in some doubt; see the notes after the results.", "values": {"plasma_frequency_eV": 3.57, "rms_fermi_velocity_1e5_m_per_s": 3.79, "resistivity_times_mean_free_path_1e-16_ohm_m2": 16.0, "spin_polarisation_of_current_percent": -3}, "structure": {"cell": {"a": 4.346}, "sites": [["Sc", "3c", 0, 0.5, 0.5], ["Pt", "1a", 0, 0, 0], ["N", "1b", 0.5, 0.5, 0.5]], "relaxed_in": "r²SCAN", "starting_structure": "a calculated one from the Alexandria database"}, "ground_state": {"method": "r²SCAN", "program": "dft", "energy_above_hull_meV_per_atom": 93, "magnetic_order": "ferromagnetic"}, "notes_on_the_results": {"notes": ["The mean plasma frequency is 2.48 eV for the majority spin and 2.57 eV for the minority spin, which add in squares. In these sums the two spins have 0.30 and 0.26 states per eV and atom, with root-mean-square velocities of 3.62 and 3.97 × 10⁵ m/s. With one relaxation time, the current's spin polarisation is 3%, in favour of the minority spin.", "The remaining notes are on the crystal's structure and ground state.", "DFT often gives a metal weak moments that the real one lacks, so this one's may not be real."]}, "run_times": {"this_property": ["r²SCAN single point with band energies, 2 runs (5 atoms, 1,024 k-points, spin-polarised): 13 s (bands at 44 k-points) and 16 s (bands at 110 k-points) on 4 vCPUs (Intel Xeon).", "r²SCAN single point with band energies (5 atoms, 1,024 k-points, bands at 320 k-points, spin-polarised): 11 s on 16 vCPUs (Intel Xeon).", "BoltzTraP2, band interpolation and Boltzmann transport, 2 runs (5 atoms, 8 bands): 9 s (110 irreducible k-points) and 12 s (44 irreducible k-points) on 4 vCPUs (AMD EPYC).", "Together these used 6.3 vCPU-minutes."]}}